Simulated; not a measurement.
{"formula": "K3ReH8", "space_group": "I-42m", "property": "spin–orbit splittings at the band edges", "method": {"name": "r²SCAN with spin–orbit coupling", "program": "dft", "known_error": "In our tests on 11 semiconductors with no atom heavier than tellurium, r²SCAN's split-off energies were typically 5% under the measured ones (in Carrier and Wei, arXiv:cond-mat/0403409), while its gaps are usually too narrow, and its spin splittings have had only one test against measurement (Sakano et al., arXiv:1205.3005)."}, "notes": ["The bands, and so the gap, were made self-consistent with spin–orbit coupling, with no atom moved.", "Coordinates of k are in the reciprocal axes of the conventional cell.", "The remaining notes are on the crystal's structure and ground state.", "The gap in r²SCAN is typically 20 to 30% too narrow, by our tests."], "values": {"r²SCAN_gap_without_the_coupling_eV": 2.75, "r²SCAN_gap_with_the_coupling_eV": 2.72, "valence_top_at": "zone-boundary point k = (0.5, 0.5, 0.5)", "conduction_bottom_at": "near k = (0.08, 0.08, 1)", "valence_spin_splitting_meV": 0, "conduction_spin_splitting_meV": 100, "conduction_spin_splitting_coefficient_α_eV_Å": 0.44}, "structure": {"cell": {"a": 6.265, "c": 7.991}, "sites": [["K", "2a", 0, 0, 0], ["K", "4d", 0, 0.5, 0.25], ["Re", "2b", 0, 0, 0.5], ["H", "8i", 0.1093, 0.1093, 0.3256], ["H", "8i", 0.19, 0.19, 0.5542]], "relaxed_in": "r²SCAN", "starting_structure": "a calculated one from the Alexandria database"}, "ground_state": {"method": "r²SCAN", "program": "dft", "energy_above_hull_meV_per_atom": 0, "magnetic_order": "none"}, "notes_on_the_results": {"notes": ["Without the coupling, neither edge is a threefold level that lies clear of the other bands, so no split-off energy is given.", "Spins at the valence edge: the band's two branches lie within 1 meV of each other. The edge is a valley away from the k-points at which time reversal makes them meet, so it has no linear coefficient.", "Spins at the conduction edge: the band's two branches lie 100 meV apart. The edge lies 0.118 Å⁻¹ from the zone-boundary point k = (0, 0, 1), where time reversal makes them meet, and 29 meV lower than the band there. Near that point they part by 2αk, with a linear coefficient α of 0.44 eV Å across [0 0 1] and next to nothing along it. The spins turn the opposite way to k as k goes round the point, in Dresselhaus's pattern. Their component along any one axis makes up at most 50% of their squared length, with each direction of k weighted by its splitting squared. Rashba's pattern makes up 0% of the spins' squared length, with the same weights."]}, "run_times": {"this_property": ["r²SCAN+SOC single point with band energies (12 atoms, 75 k-points, with a search for the band edges over many further k-points): 12 s on 16 vCPUs (AMD EPYC)."]}}